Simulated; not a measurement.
{"formula": "CuNb3O8", "space_group": "P2_1/c", "property": "elastic stiffness", "method": {"name": "r²SCAN, from the stresses under strains of about 1% with the atoms relaxed, at 0 K", "program": "dft", "known_error": "In our tests of r²SCAN on semiconductors and insulators without moments, the bulk modulus was typically 6% from the measured one (167 crystals), and the shear modulus 4%, mostly too high (57)."}, "notes": ["The constants are the independent ones, in Voigt's notation, with x along a and y in the plane of a and b.", "The first three moduli are a polycrystal's, as Hill's means of Reuss's and Voigt's bounds, and they give the sound speeds and the Debye temperature. The hydrostatic bulk modulus is a single crystal's, in the limit of zero pressure. The minimum conductivity is Cahill's estimate of what vibrations alone would carry in the same solid fully disordered, at high temperature, and isn't the crystal's.", "An elastically stable crystal can still have unstable vibrations.", "The remaining notes are on the crystal's structure and ground state.", "r²SCAN binds monovalent Cu in oxides too weakly against divalent Cu and the metal, by about 0.1 eV for each Cu atom in our test against measurement. So it makes Cu₂O unstable against CuO and Cu, though the real one is stable.", "r²SCAN puts Cu's and Ag's filled d levels too high, so such a compound's gap is typically 0.8 to 1.5 eV too narrow, and can close."], "structure": {"cell": {"a": 7.523, "b": 5.047, "c": 15.314, "beta": 107.35}, "sites": [["Cu", "4e", 0.2409, 0.244, 0.0801], ["Nb", "4e", 0.0164, 0.7448, 0.1645], ["Nb", "4e", 0.2478, 0.7494, 0.4242], ["Nb", "4e", 0.4911, 0.2378, 0.3324], ["O", "4e", 0.0032, 0.0692, 0.0987], ["O", "4e", 0.0849, 0.581, 0.7844], ["O", "4e", 0.1475, 0.0734, 0.4527], ["O", "4e", 0.2349, 0.6025, 0.1549], ["O", "4e", 0.2782, 0.0781, 0.8452], ["O", "4e", 0.3507, 0.6028, 0.5387], ["O", "4e", 0.416, 0.0724, 0.2182], ["O", "4e", 0.4585, 0.5737, 0.8995]], "relaxed_in": "r²SCAN", "starting_structure": "a calculated one from the Materials Project"}, "values": {"bulk_modulus_GPa": 141, "shear_modulus_GPa": 55.0, "young_modulus_GPa": 146, "poisson_ratio": 0.33, "elastically_stable": true, "elastic_constants_GPa": {"C11": 193, "C12": 116, "C13": 95.5, "C22": 246, "C23": 117, "C33": 193, "C44": 57.5, "C55": 52.1, "C66": 66.8, "C15": -8.8, "C25": -8.9, "C35": -5.4, "C46": -2.5}, "density_g_per_cm3": 5.63, "hydrostatic_bulk_modulus_GPa": 138, "bulk_modulus_bounds_GPa": [138, 143], "shear_modulus_bounds_GPa": [54.4, 55.5], "universal_anisotropy_index": 0.14, "bulk_over_shear_modulus": 2.56, "young_moduli_along_x_y_z_GPa": [126, 152, 126], "linear_compressibilities_along_x_y_z_per_TPa": [2.99, 1.29, 2.95], "longitudinal_sound_speed_km_per_s": 6.17, "transverse_sound_speed_km_per_s": 3.13, "mean_sound_speed_km_per_s": 3.5, "debye_temperature_K": 461, "minimum_lattice_thermal_conductivity_W_per_m_K": 1.4}, "ground_state": {"method": "r²SCAN", "program": "dft", "energy_above_hull_meV_per_atom": 18, "magnetic_order": "none"}, "run_times": {"this_property": ["r²SCAN relaxation in a fixed cell for the elastic constants, 9 runs (48 atoms, 96 k-points): from 67 s (4 steps) to 3.4 min (7 steps) on 16 vCPUs (AMD EPYC), summing to 22 min.", "r²SCAN single point for the elastic constants (48 atoms, 96 k-points): 31 s on 16 vCPUs (AMD EPYC).", "Together these used 5.9 vCPU-hours."]}}